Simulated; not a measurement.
{"formula": "KTlBaF6", "space_group": "P-31c", "property": "band gap", "method": {"name": "HSE06, without phonons or spin–orbit coupling, but for the values that name the coupling", "program": "dft"}, "notes": ["The change that spin–orbit coupling makes to the gap is from HSE06 made self-consistent with it."], "structure": {"cell": {"a": 6.308, "c": 10.481}, "sites": [["K", "2c", "1/3", "2/3", 0.25], ["Tl", "2d", "2/3", "1/3", 0.25], ["Ba", "2b", 0, 0, 0], ["F", "12i", 0.0533, 0.3704, 0.636]], "relaxed_in": "r²SCAN", "starting_structure": "a calculated one from the Alexandria database"}, "values": {"band_gap_eV": 5.77, "gap_type": "direct", "valence_top_at": "Γ", "conduction_bottom_at": "Γ", "least_direct_gap_eV": 5.77, "band_gap_with_spin_orbit_eV": 5.72, "least_direct_gap_with_spin_orbit_eV": 5.72}, "ground_state": {"method": "r²SCAN", "program": "dft", "energy_above_hull_meV_per_atom": 85, "band_gap_eV": 4.5, "band_gap_with_spin_orbit_eV": 4.45, "magnetic_order": "none"}, "notes_on_the_results": {"on_the_method": {"known_error": "In our tests on ten ionic halides to which it gave 4 to 6 eV, HSE06 was 1.1 to 2.6 eV narrower than the measured band gap."}}, "run_times": {"this_property": ["HSE06 single point with band energies (18 atoms, 18 k-points, bands at 4 k-points): 73 s on 16 vCPUs (Intel Xeon).", "HSE06 single point (18 atoms, 12 k-points): 14 s on 16 vCPUs (Intel Xeon).", "HSE06+SOC single point (18 atoms, 12 k-points): 61 s on 16 vCPUs (Intel Xeon).", "Together these used 39 vCPU-minutes."]}}